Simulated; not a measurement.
{"what": "Modifying a surface, as before an etch: added F, on bare InP(110)", "coverage": "16 F atoms in the cell, which is 10.9 per nm², or 8/3 for each (1×1) cell of the unreconstructed face", "series": "The coverage changes, through 2, 4, 6, 8, 12, 16, 18, 24 and 30 in the cell.", "method": "Plane-wave PAW DFT in our DFT code, with a smooth cutoff centred on 570 eV, a Γ-centred 3×3 mesh, a dipole correction, and Gaussian smearing of 0.02 eV, extrapolated to zero. Slabs and gases were relaxed in r²SCAN+rVV10. RPBE, rev-vdW-DF2 and HSE06 are single points on the r²SCAN+rVV10 structures and lattice, and of those only rev-vdW-DF2 has dispersion. The cell keeps the untreated lattice, so a modified layer can be strained. Energies have no zero-point, thermal or spin–orbit terms, and none is a barrier. Each slab's energy had a search for lower electronic states, spin-polarised ones included (a lighter one in HSE06). Each gas is the lowest of a few shapes, in each functional's own lowest spin, which needn't be the measured ground state.", "starting_surface": "In₃₀P₃₀, over 147.0 Å². The slab was cut from the bulk crystal, with 5 atomic layers and a bare, relaxed back. The lowest 2 are held.", "search": "Basin hopping with short anneals, on the learned potentials PET-MAD-XS and PET-MAD-S (1.6), which have no spin, tried 13,204 structures, with the added atoms on the surface, in its bonds and beneath it. From the lowest, 200 more were tried on another learned potential. The lowest structures on like materials, at a neighbouring coverage (after a further search) and with other added elements were also tried here, first on a learned potential. The surface's own atoms could move, but none was added or lost. A structure didn't count if a molecule had come off, if two like added atoms had bonded, if one lay among the held atoms, or if it stood over 6 Å above the starting top. DFT calculated 20 of them and relaxed 13, with PET-MAD-S choosing the optimiser's steps. The lowest in this cell needn't be the real surface's form, nor one that it can reach.", "known_errors": "This kind's check against measurements passed for structures, and missed for energies and levels. In r²SCAN+rVV10, 25 bond lengths of adatoms on metals, Si and Ge were off by a mean 1.3% (0.03 Å), and the commonest site was right in all 30 layers, though for I on Ni(100) the lowest structure was a rebuilt one, and not the measured overlayer. It overbound H, O, Cl and I on metals by a mean 12% of the bond to the free atom (0.41 eV in 14 cases, against a mark of 8%), and by 28% in the four with a halogen. On those 14, rev-vdW-DF2 erred by 12% and RPBE by 5%. They take the lowest calculated coverage, which can be below the measured one. In r²SCAN+rVV10, eight changes of a work function, ionisation energy or electron affinity were off by a mean 38% (0.51 eV, against a mark of 25%), and 11 of 12 measured signs were right. The largest error was 87% (2.6 eV), for O on diamond, where the search found a rebuilt layer that the real surface needn't have. No binding energy was checked on a semiconductor. Against nine measured enthalpies of reactions among main-group gases, the bare electronic energies were off by a mean 2% (0.16 eV) in r²SCAN+rVV10, 8% in RPBE, 5% in rev-vdW-DF2 and 2% in HSE06. Against four of tungsten's fluorides, which also lack spin–orbit coupling, r²SCAN+rVV10 overbound by a mean 7% (0.9 eV). Removal energies haven't been checked against measurements, and aren't etch rates. They can jump by several eV between coverages, with how well the hole heals. Of about 1,600 whose remaining atoms another calculation also reached, a fifth were over 10% lower with the rest in its lowest known form. RPBE's removal energies can be far below the others'. In one test each on Si, TiN and HfO₂, relaxing the slabs in RPBE at its own volume raised them by 1, 5 and 19% (up to 0.65 eV), which closed under a fifth of that difference. A second search, twice as hard and from another seed, ended over 0.05 eV a cell above or below the first in 3 of 78 plain overlayers, and in 33 of 76 rebuilt layers. Those 33 differed by a median 3% of the mean reaction energy (0.04 eV), and four by over 10%. On the same structures and one k-point, VASP differed from our DFT code by a mean 0.7% in both 173 reaction energies (0.01 eV) and 100 removal energies (0.03 eV). Lower structures can still have been missed. A rebuilt layer's shift of levels depends on the structure that its search ended in, which all the methods share. In 76 such layers a second search moved it by a mean 22% (0.24 eV) in r²SCAN+rVV10, and by up to 2 eV, with a change of sign. It moved 78 plain overlayers' shifts by a mean 4%, and seven of those by 0.05 to 0.5 eV.", "lowest_structure_in_r²SCAN+rVV10": "Back bonds broken in the cell: 6. Added atoms that lie beneath a neighbour: 6. Atoms other than H, N, O, S and halogens that lie over 1.2 Å from the starting places that they best match: 2 P (up to 3.3 Å; 2 lifted by over 1.5 Å, and at most 1.6).", "reaction_energies_eV (negative is downhill)": [{"reaction": "1/2 F₂(g) → F(surface)", "mean_from_the_starting_surface": {"r²SCAN+rVV10": -3.55, "RPBE": -3.0, "rev-vdW-DF2": -3.29, "HSE06": -3.37}, "methods_on_its_sign": "they agree", "mean_from_12_to_16_in_the_cell": {"r²SCAN+rVV10": -3.66, "RPBE": -2.77, "rev-vdW-DF2": -3.21, "HSE06": -3.48}}, {"reaction": "F(g) → F(surface)", "mean_from_the_starting_surface": {"r²SCAN+rVV10": -4.42, "RPBE": -3.98, "rev-vdW-DF2": -4.46, "HSE06": -4.14}, "methods_on_its_sign": "they agree"}, {"reaction": "HF(g) → F(surface) + 1/2 H₂(g)", "mean_from_the_starting_surface": {"r²SCAN+rVV10": -0.74, "RPBE": -0.3, "rev-vdW-DF2": -0.58, "HSE06": -0.46}, "methods_on_its_sign": "they agree"}], "taking_off_an_atom": {"about": "The energy to take one atom of the surface into the gas, alone or with ligands from within 5 Å. PET-MAD-S ranked up to 12 unlike atoms that have enough within that reach, mostly with only their own and the nearest others, and DFT relaxed what the easiest of those left behind. That had no further search, so each value is an upper bound on its reaction's energy in this cell. A lone atom was taken from a modified site. Bonds and moves are net changes, since a like atom can drop into the hole. Only these products were tried.", "from_this_surface": [{"leaves_as": "In(g)", "its_unpaired_electrons_in_r²SCAN+rVV10": 1, "energy_eV": {"r²SCAN+rVV10": 5.19, "RPBE": 3.87, "rev-vdW-DF2": 4.5, "HSE06": 4.81}, "methods_on_the_sign": "they agree", "bonds_cut": {"In–P": 2, "In–F": 2}, "net_bonds_gained_by_the_rest": {"P–P": 1, "In–F": 1, "In–P": -1}, "atoms_tried": 4, "largest_move_of_the_rest_Å": 1.44}, {"leaves_as": "InF₃(g)", "its_unpaired_electrons_in_r²SCAN+rVV10": 0, "energy_eV": {"r²SCAN+rVV10": 4.62, "RPBE": 2.19, "rev-vdW-DF2": 3.52, "HSE06": 3.94}, "methods_on_the_sign": "they agree", "bonds_cut": {"In–F": 2, "P–F": 2, "In–P": 2}, "net_bonds_gained_by_the_rest": {"In–P": 1, "P–P": 1, "P–F": -1}, "its_ligands": "It had 2 of its 3 ligands, but by the net change it left 1 of those behind, and took 2 from other atoms.", "atoms_tried": 6, "largest_move_of_the_rest_Å": 1.91}, {"leaves_as": "PF₃(g)", "its_unpaired_electrons_in_r²SCAN+rVV10": 0, "energy_eV": {"r²SCAN+rVV10": 1.77, "RPBE": 0.47, "rev-vdW-DF2": 1.23, "HSE06": 1.47}, "methods_on_the_sign": "they agree", "bonds_cut": {"P–F": 3}, "net_bonds_gained_by_the_rest": {"In–F": 3, "P–P": 1, "In–P": -2}, "its_ligands": "It had 3 of its 3 ligands already.", "atoms_tried": 6, "largest_move_of_the_rest_Å": 1.65}], "from_the_starting_surface": [{"leaves_as": "In(g)", "its_unpaired_electrons_in_r²SCAN+rVV10": 1, "energy_eV": {"r²SCAN+rVV10": 5.54, "RPBE": 4.17, "rev-vdW-DF2": 4.62, "HSE06": 5.3}, "methods_on_the_sign": "they agree", "bonds_cut": {"In–P": 3}, "net_bonds_gained_by_the_rest": {"P–P": 2, "In–P": -2}, "atoms_tried": 2, "largest_move_of_the_rest_Å": 1.55, "with_the_rest_in_its_lowest_known_form": {"about": "Another calculation reached a lower structure of the remaining atoms, by taking InO off the surface with added O (1 in the cell). Getting there from this one may take several hops, which weren't calculated.", "energy_eV": {"r²SCAN+rVV10": 5.02, "RPBE": 3.9, "rev-vdW-DF2": 4.41, "HSE06": 4.75}}}]}, "the_modified_layer": {"about": "All in r²SCAN+rVV10, as means over each group. For the surface's own atoms, two numbers are the values before and after the modification. Bonds are judged by distance. A back bond joins two of the starting surface's atoms, other than H and terminal groups, and counts as broken once it's 25% longer or another atom has gone into it. ICOHP (more negative for a stronger covalent bond, and not a bond energy) and the bond order ICOBI come from our DFT code's own, still provisional projection, and compare only between bonds of the same elements. Bader's charges are left out where their basins are in doubt. Löwdin's depend on the projection, and show only trends.", "added_atoms": [{"atoms": "6 F, bonded to 1 P", "height_over_those_Å": 0.71, "Bader_charge_e": -0.82, "Löwdin_charge_e": -0.43, "F–P": {"length_Å": 1.575, "ICOHP_eV": -9.4, "ICOBI": 0.64}}, {"atoms": "2 F, bonded to 2 In", "height_over_those_Å": 0.5, "Bader_charge_e": -0.78, "Löwdin_charge_e": -0.5, "F–In": {"length_Å": 2.105, "range_Å": [2.08, 2.14], "ICOHP_eV": -3.56, "ICOBI": 0.35}}, {"atoms": "2 F, bonded to 1 In and 1 P", "height_over_those_Å": 0.84, "Bader_charge_e": -0.81, "Löwdin_charge_e": -0.42, "F–P": {"length_Å": 1.696, "ICOHP_eV": -6.9, "ICOBI": 0.49}, "F–In": {"length_Å": 2.281, "ICOHP_eV": -2.46, "ICOBI": 0.24}}, {"atoms": "2 F, bonded to 1 P, with at least one of those over 0.6 Å above it", "height_over_those_Å": -1.36, "Bader_charge_e": -0.84, "Löwdin_charge_e": -0.44, "F–P": {"length_Å": 1.621, "ICOHP_eV": -8.34, "ICOBI": 0.57}}, {"atoms": "2 F, bonded to 2 In, with at least one of those over 0.6 Å above it", "height_over_those_Å": -0.23, "Bader_charge_e": -0.81, "Löwdin_charge_e": -0.52, "F–In": {"length_Å": 2.134, "range_Å": [2.1, 2.17], "ICOHP_eV": -3.13, "ICOBI": 0.3}}, {"atoms": "2 F, bonded to 1 In and 1 P, with at least one of those over 0.6 Å above it", "height_over_those_Å": 0.09, "Bader_charge_e": -0.81, "Löwdin_charge_e": -0.42, "F–P": {"length_Å": 1.705, "ICOHP_eV": -6.65, "ICOBI": 0.47}, "F–In": {"length_Å": 2.239, "ICOHP_eV": -2.59, "ICOBI": 0.25}}], "lowest_and_highest_added_atom_over_the_starting_top_Å": [-1.7, 2.85], "mean_distance_to_the_nearest_like_added_atom_Å": {"F": 2.36}, "the_surface's_atoms": [{"atoms": "6 In, bonded to 2 F of the added atoms", "rise_Å": 0.01, "Bader_charge_e": [0.89, 1.33], "change_of_Löwdin_charge_e": 0.38, "back_bonds_an_atom": {"before": 3.3, "kept": 2.3, "broken": 1.0}, "kept_back_bonds": {"to": "P", "length_Å": [2.535, 2.503], "ICOHP_eV": [-4.61, -4.91], "ICOBI": [0.826, 0.836]}}, {"atoms": "2 lifted P, bonded to 6 F of the added atoms", "rise_Å": 1.59, "Bader_charge_e": [-0.82, 4.02], "change_of_Löwdin_charge_e": 2.78, "back_bonds_an_atom": {"before": 3.0, "kept": 0.0, "broken": 3.0}}], "broken_back_bonds_in_the_cell": 6}, "levels_eV": {"about": "The edges are the highest filled and lowest empty levels on the mesh, from the vacuum over the top face. The whole slab's are often states of its untreated back, so the upper half's take only levels with a third or more of their weight above about the starting slab's middle, and can jump by 1 eV or more as a level crosses that share. They are a thin slab's, which may be surface states, and aren't the bulk's ionisation energy or electron affinity.", "edges": {"r²SCAN+rVV10": {"before": {"whole_slab": [-5.41, -4.01], "upper_half": [-5.41, -4.01]}, "after": {"whole_slab": [-6.23, -4.78], "upper_half": [-6.66, -4.78]}}, "HSE06": {"before": {"whole_slab": [-5.6, -3.83], "upper_half": [-5.6, -3.83]}, "after": {"whole_slab": [-6.46, -4.62], "upper_half": [-6.91, -4.62]}}}, "rise_of_the_vacuum_level_over_the_held_atoms'_potential": {"r²SCAN+rVV10": 0.76, "RPBE": 0.78, "rev-vdW-DF2": 0.81, "HSE06": 0.8}}, "other_structures": {"others_that_r²SCAN+rVV10_relaxed_to_within_0.01_to_0.2_eV_a_cell": 2, "some_with_other_sites_or_bonds (which needn't be the next lowest)": [{"r²SCAN+rVV10_energy_above_this_one_eV_a_cell": 0.24, "added_atoms": "6 F bonded to 1 In and 1 P, with at least one of those over 0.6 Å above it; 6 F bonded to 1 P; 2 F bonded to 2 In; 2 F bonded to 2 In, with at least one of those over 0.6 Å above it. Broken bonds of the surface's own: 6."}]}, "structure": {"about": "Relaxed in r²SCAN+rVV10, in Cartesian Å, and without its 24 deepest atoms.", "cell": [[12.486, 0.0, 0.0], [0.0, 11.772, 0.0], [0.0, 0.0, 28.0]], "added": ["F 10.68 11.51 13.63", "F 10.10 5.69 13.56", "F 10.89 3.56 13.27", "F 9.85 9.42 13.20", "F 11.98 10.02 12.43", "F 8.81 4.18 12.39", "F 11.86 5.36 12.13", "F 8.97 11.30 12.13", "F 11.08 0.10 11.41", "F 9.80 5.94 11.32", "F 10.60 3.82 11.03", "F 10.23 9.79 10.99", "F 11.37 7.54 9.82", "F 9.46 1.62 9.81", "F 8.85 7.43 9.08", "F 11.97 1.55 9.07"], "others": ["P 10.49 10.59 12.38", "P 10.32 4.70 12.36", "P 6.16 7.55 10.94", "P 2.17 1.66 10.94", "P 2.17 7.63 10.88", "P 6.16 1.74 10.88", "In 0.36 6.13 10.21", "In 4.15 6.27 10.21", "In 4.18 0.39 10.21", "In 7.96 0.24 10.21", "In 0.46 0.06 10.19", "In 7.86 5.94 10.19", "In 2.01 2.86 8.62", "In 6.31 8.74 8.62", "In 2.15 8.75 8.55", "In 6.17 2.86 8.55", "P 4.21 10.27 8.53", "P 4.11 4.39 8.53", "P 0.00 4.45 8.44", "P 8.31 10.33 8.43", "In 10.43 2.93 8.42", "In 10.38 8.81 8.42", "P 0.06 10.18 8.40", "P 8.26 4.29 8.40", "In 4.13 11.74 6.42", "In 4.20 5.85 6.42", "P 2.08 1.51 6.42", "P 6.25 7.39 6.42", "In 8.33 5.90 6.41", "In 12.48 0.02 6.41", "P 2.15 7.38 6.38", "P 6.17 1.49 6.38", "In 8.26 0.04 6.37", "In 0.06 5.92 6.37", "P 10.44 7.36 6.32", "P 10.37 1.47 6.32"]}, "run_times": ["r²SCAN+rVV10 relaxation of the starting surface in our DFT code, with other functionals' single points (60 atoms): 1,436 s on 16 vCPUs (AMD EPYC 9755).", "r²SCAN+rVV10 relaxations of a gas in our DFT code, with other functionals' single points, 7 runs (1 to 4 atoms): 29 to 1,851 s each on 8 vCPUs (AMD EPYC, Intel Xeon).", "relaxations with the treatment undone, on the learned potential PET-MAD-S (1.6): 33 s on 16 vCPUs (Intel Xeon 6975P-C).", "r²SCAN+rVV10 relaxations of the surfaces that products leave behind, in our DFT code, with other functionals' single points (59 atoms): 3,367 s on 16 vCPUs (AMD EPYC).", "HSE06 single points in our DFT code, from r²SCAN+rVV10's states (59 atoms): 3,872 s on 32 vCPUs (AMD EPYC 9755).", "basin hopping on the learned potentials PET-MAD-XS and PET-MAD-S (1.6), 3 runs (76 atoms): 2,093 to 2,534 s each on 16 vCPUs (AMD EPYC).", "random changes to structures, with no calculation: 4 s on 4 vCPUs (AMD EPYC).", "relaxations with a learned potential, and not DFT, 7 runs (76 atoms): 1 to 30 s each on one shared H100.", "r²SCAN+rVV10 relaxations of a coverage's candidates in our DFT code, with other functionals' single points (76 atoms): 11,771 s on 16 vCPUs (Intel Xeon).", "r²SCAN+rVV10 relaxations of the surfaces that products leave behind, in our DFT code, with other functionals' single points (75 atoms): 3,573 s on 32 vCPUs (AMD EPYC).", "HSE06 single points in our DFT code, from r²SCAN+rVV10's states (76 atoms): 150 s on one H100."]}